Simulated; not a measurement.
{"fragment": "Mo(CH3C(CH2)(CH3)N)((CH3)3CN)Cl2", "formula": "MoC8H17N2Cl2", "covered_by": "N*, 12 in the cell, or 6.8 a nm²", "face": "Mo(110)", "about": "Part of a network of reactions for the thermal atomic layer deposition of Mo on itself. The slab was cut from the crystal at rev-vdW-DF2's lattice (a = 3.149 Å), and is 6.7 Å thick, with its lowest 50% of atoms held. In rev-vdW-DF2's tests of this slab with Cl, CO and an adatom, a finer k-mesh than the energies' moved an energy of adsorption by up to 0.03 eV (1.5%), a wider cell (where the site was the same) by 0.02 eV (0.8%), and more held layers by 0.02 eV (0.9%), where the percentages are of those energies' mean size. ", "method": "Plane-wave PAW DFT in our DFT code. rev-vdW-DF2 made the structures and vibrations, from starts that learned potentials proposed, and r²SCAN+rVV10, optB88-vdW and RPBE are single points on those structures. optB88-vdW is close kin to rev-vdW-DF2, so their agreement shows little. RPBE has no dispersion, so it binds large fragments too weakly, to the slab and to each other. A star marks what is adsorbed. Energies are electronic, with no zero-point energy unless they say so. PET-MAD ran with D3 dispersion. The slab is Mo100, with its lowest 50 atoms held, in a cell of 1.75 nm² by 25 Å, with a dipole correction. Its k-mesh is 2×2 shifted for structures and 3×3 for energies, which are extrapolated from a Gaussian smearing of 0.2 eV. Each energy had a search for lower electronic states. rev-vdW-DF2's also tested for a magnet, and the other methods have spin only where it found one. In a bond or a structure the slab's atoms are marked (s) and the layer's (l), and z is from the slab's highest atom under the layer alone. Atoms count as bonded within 1.22 times the sum of their covalent radii plus 0.1 Å, and hollows of different stacking aren't told apart. Wavenumbers are with the slab held still, so by the reduced mass the stretch of a bond to one of its atoms is too low, by up to about half where that atom is much the lighter. The layer is held still too, so the stretch of a heavy atom's bond to one of its light atoms can be several times too low. The layer's copies are spectators, and whatever the equation names is added to them. Every structure has that same count, which stay whole on the slab but are arranged anew, and its energy is taken against the layer alone, as its own search arranged it, which needn't be the lowest way. What is added can squeeze the spectators into the rest of a small cell, which can cost more than on a wide face at this coverage. Only a metal atom that is added, bare or in a complex, may bond to spectators, and not if one of its ligands is their like. Any other bond to one counts as another species, and so as another step. Whether such a layer would form, or last at a process's temperature, isn't tested here.", "the_layer_alone_in_rev-vdW-DF2": {"copies_by_their_bonds": {"N to 3 Mo": 8, "N to 4 Mo": 4}}, "known_errors": ["Against 9 binding energies of H, O and small molecules on Ru, Rh and Ir, derived from measurements, the mean absolute error was 0.33 eV (29% of the mean size) in rev-vdW-DF2, 0.49 (43%) in r²SCAN+rVV10, 0.33 (29%) in optB88-vdW and 0.29 (25%) in RPBE. In rev-vdW-DF2, all of them were too strong. RPBE's error is mostly that of NH₃ and two alkanes, which it binds too weakly or not at all. In rev-vdW-DF2, 7 differences between them of over 0.2 eV (0.61 on average) were 25% off, and 100% had the right sign. So rev-vdW-DF2 missed our pass mark (0.2 eV and 25%, with differences under 50% off and 85% right in sign). Trends between faces are barely tested. No measured case had a halogen, a precursor or a large ligand, or was on Mo or a compound.", "In all 26 whole reactions that were checked against tabulated enthalpies (of metal halides, carbonyls and RuO₄), all four methods put the way from the gaseous precursor to the film too far uphill, by a mean 1.6 to 1.9 eV a molecule (47% to 57% of the mean size). Their spread doesn't show this error, and how it's shared among the steps is unknown.", "That check is of clean faces. Among spectators only two values were checked, water's binding among O on Ru and CO's barrier to burning among O on Rh (with 0.44 of a layer, against the measured 0.5), and the mean absolute error was 0.18 eV (20% of the mean size) in rev-vdW-DF2, 0.33 (37%) in r²SCAN+rVV10, 0.18 (21%) in optB88-vdW and 0.27 (30%) in RPBE. These are too few for a pass.", "A lower arrangement may exist. A fragment that is no step's reactant has seldom had such a start.", "Of 161 random states and tops on covered faces, a search twice as long from another seed found one lower by over 0.1 eV for 29 (18%), by 1.12 eV at most, and only a higher one for 25. It found one for 1 of the 2 that had none.", "In 14 random cases with no spin in the narrower cells, VASP's r²SCAN+rVV10 gave the saddles' heights over their two ends within 0.008 eV of this program's on average (1.0% of their mean size), and 0.04 eV at worst."], "search": "The learned potential PET-MAD relaxed 73 starts, and then 64 changes to the lowest. One more had DFT's state on the clean face, held while the spectators settled. Some were set aside, as it broke up (15 starts); it bonded to a spectator (6 starts). Another learned potential relaxed the lowest again. DFT relaxed 5 of the proposed structures.", "reaction": "Mo(solid) + 8 CH4(g) + 2 NH3(g) + 2 HCl(g) → Mo(CH3C(CH2)(CH3)N)((CH3)3CN)Cl2* + 11.5 H2(g)", "its_energy_eV": {"covered": {"rev-vdW-DF2": 2.27, "r²SCAN+rVV10": 2.75, "optB88-vdW": 1.93, "RPBE": 7.44, "range": "5.51 eV, 153% of their mean size (0.82 eV without RPBE)", "signs": "agree"}, "clean": {"rev-vdW-DF2": -0.26, "r²SCAN+rVV10": 0.01, "optB88-vdW": -0.45, "RPBE": 5.02}}, "rise_from_the_clean_face_eV": {"rev-vdW-DF2": 2.52, "r²SCAN+rVV10": 2.74, "optB88-vdW": 2.38, "RPBE": 2.42, "range": "0.36 eV, 14% of their mean size (0.36 eV without RPBE)", "signs": "agree"}, "in_rev-vdW-DF2": {"bonded": "Mo to 4 Mo; C to 3 Mo; C to 1 Mo; N to 3 Mo; N to 1 Mo; Cl to 2 Mo (×2)", "bonded_on_the_clean_face": "Mo to 4 Mo; C to 2 Mo; H to 1 Mo; N to 3 Mo; N to 2 Mo; Cl to 3 Mo; Cl to 2 Mo", "bonds_to_the_slab_Å": {"Mo1–Mo(s)": [2.56, 2.64, 2.82, 3.06], "C2–Mo(s)": [2.25, 2.52, 2.69], "C5–Mo(s)": [2.69], "N14–Mo(s)": [2.17, 2.23, 2.45], "N28–Mo(s)": [1.94], "Cl29–Mo(s)": [2.68, 2.76], "Cl30–Mo(s)": [2.51, 2.72]}, "own_bonds_Å": {"C2–C5": 1.57, "C5–C6": 1.53, "C5–C10": 1.53, "Mo1–N14": 2.07, "C5–N14": 1.54, "C15–C19": 1.54, "C19–C20": 1.54, "C19–C24": 1.54, "Mo1–N28": 1.95, "C19–N28": 1.48, "Mo1–Cl29": 2.61, "Mo1–Cl30": 2.58}, "bader_charge_e": -2.01, "bader_charges_e": {"Mo1": 1.04, "C2": -0.44, "C5": 0.29, "C6": 0.02, "C10": 0.02, "N14": -1.2, "C15": 0.02, "C19": 0.34, "C20": 0.02, "C24": 0.01, "N28": -1.11, "Cl29": -0.56, "Cl30": -0.57}, "work_function_eV": {"the_layer_alone": 5.23, "with_it": 4.34}, "wavenumbers_cm-1": "43 67 68 78 94 102 119 144 157 168 176 185 199 204 208 211 221 229 236 246 249 263 272 283 325 359 384 396 409 417 486 489 513 525 580 607 618 718 743 773 897 900 908 911 930 953 979 1005 1011 1037 1061 1148 1156 1160 1193 1203 1208 1336 1341 1344 1346 1364 1374 1408 1419 1420 1426 1430 1431 1438 1444 1446 1460 2815 2853 2925 2936 2942 2944 2949 2993 3001 3008 3012 3013 3016 3018 3021 3027 3033", "to_the_nearest_spectators_Å": ["H4–N(l) 2.39", "H3–N(l) 2.43", "H3–N(l) 2.70"], "structure_Å": "Mo1 0.00 0.00 2.01; C2 3.53 -2.85 1.72; H3 4.54 -2.53 2.05; H4 3.45 -3.90 2.07; C5 2.47 -1.96 2.47; C6 3.18 -0.88 3.29; H7 2.44 -0.30 3.85; H8 3.76 -0.20 2.66; H9 3.87 -1.35 4.01; C10 1.64 -2.85 3.40; H11 1.12 -3.64 2.84; H12 2.31 -3.33 4.13; H13 0.89 -2.26 3.95; N14 1.54 -1.27 1.46; C15 2.10 2.75 4.21; H16 2.27 3.16 5.21; H17 2.33 3.53 3.47; H18 2.78 1.91 4.04; C19 0.63 2.32 4.07; C20 -0.30 3.53 4.25; H21 -0.04 4.33 3.54; H22 -0.20 3.92 5.27; H23 -1.35 3.24 4.09; C24 0.26 1.24 5.10; H25 0.40 1.63 6.12; H26 -0.79 0.94 4.99; H27 0.90 0.35 5.00; N28 0.43 1.77 2.71; Cl29 -2.45 0.89 2.12; Cl30 -1.36 -2.19 2.14; Mo(s) -0.12 -2.25 -0.05; Mo(s) -1.23 0.34 -0.20; Mo(s) 1.49 0.28 -0.15; Mo(s) 0.22 2.61 0.98; Mo(s) 3.50 -4.80 -0.13; Mo(s) 2.52 -2.25 -0.20; Mo(s) 5.21 -2.27 -0.07; Mo(s) -3.90 0.24 -0.13; Mo(s) -2.82 -2.28 -0.16; N(l) 2.13 -5.63 1.08; N(l) 5.49 -0.58 0.96; N(l) 6.80 -3.49 0.94"}, "doubts": ["Some of these results are doubtful; see the notes after them."], "notes_on_the_results": {"doubts": ["Mo(CH3C(CH2)(CH3)N)((CH3)3CN)Cl2*, with the layer, moves an atom of the slab by about 1.32 Å, so it doesn't simply lie on the face as that was cut."]}, "run_times": ["a search for a fragment's layers with the learned potential PET-MAD (137 atoms): 4,764 s on 16 vCPUs (AMD EPYC).", "anneals by molecular dynamics, and relaxations with a learned potential, and not DFT (112 atoms): 35 s on one shared H100.", "relaxations with a learned potential, and not DFT, 2 runs (112 to 142 atoms): 1 to 3 s each on one shared H100.", "rev-vdW-DF2 relaxation of a slab in our DFT code, 10 runs (112 to 142 atoms): 151 to 1,911 s each on 16 vCPUs (AMD EPYC, Intel Xeon).", "rev-vdW-DF2 single point on a slab in our DFT code, with a search for lower electronic states, 3 runs (112 atoms): 185 to 547 s each on 16 vCPUs (AMD EPYC, Intel Xeon).", "a search for a fragment's poses with the learned potential PET-MAD (130 atoms): 1,304 s on 16 vCPUs (AMD EPYC).", "a search for a fragment's poses among spectators with the learned potential PET-MAD (142 atoms): 656 s on 16 vCPUs (Intel Xeon).", "a search for spectators' places around a held fragment with the learned potential PET-MAD (142 atoms): 238 s on 16 vCPUs (AMD EPYC).", "r²SCAN+rVV10 single point on a slab in our DFT code, with a search for lower electronic states, 2 runs (112 to 142 atoms): 461 to 741 s each on 16 vCPUs (Intel Xeon).", "optB88-vdW single point on a slab in our DFT code, with a search for lower electronic states, 2 runs (112 to 142 atoms): 105 to 155 s each on 16 vCPUs (AMD EPYC).", "RPBE single point on a slab in our DFT code, with a search for lower electronic states, 2 runs (112 to 142 atoms): 73 to 132 s each on 16 vCPUs (AMD EPYC, Intel Xeon).", "a run of our DFT code that needed more memory, 2 runs (142 atoms): 354 to 598 s each on 16 vCPUs (AMD EPYC, Intel Xeon).", "rev-vdW-DF2 single point on a slab in our DFT code, with a search for lower electronic states, 2 runs (142 atoms): 395 to 543 s each on 32 vCPUs (AMD EPYC, Intel Xeon).", "rev-vdW-DF2 force constants of an adsorbate by finite differences in our DFT code, 5 runs (142 atoms): 1,362 to 4,668 s each on 16 vCPUs (AMD EPYC, Intel Xeon)."]}